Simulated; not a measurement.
{"formula": "CoSe5", "space_group": "P2/m", "property": "plasma frequency and Fermi velocity", "method": {"name": "r²SCAN", "program": "The DFT code and BoltzTraP2 26.3.1", "known_error": "In our tests on 28 metals, its plasma frequencies missed the measured ones by 13% in the median and were mostly too high, most of all in the magnets Fe and FeSn, at 1.7 and 2.6 times the measured."}, "notes": ["BoltzTraP2 interpolated the bands from 1143 irreducible k-points. The sums over the Fermi surface are at 300 K, without spin–orbit coupling. The plasma frequency is Drude's, unscreened. All electrons are taken to have one mean free path λ, which isn't calculated. Correlations that make electrons heavier are left out."], "values": {"plasma_frequency_eV": 3.14, "rms_fermi_velocity_1e5_m_per_s": 3.95, "resistivity_times_mean_free_path_1e-16_ohm_m2": 21.3, "lowest_plasma_frequency_eV": 1.52, "highest_plasma_frequency_eV": 3.9, "resistivity_times_mean_free_path_along_best_axis_1e-16_ohm_m2": 14.3, "resistivity_times_mean_free_path_along_worst_axis_1e-16_ohm_m2": 71.4}, "structure": {"cell": {"a": 4.769, "b": 3.555, "c": 7.477, "beta": 89.96}, "sites": [["Co", "1a", 0, 0, 0], ["Se", "1f", 0, 0.5, 0.5], ["Se", "2m", 0.2227, 0, 0.715], ["Se", "2n", 0.2957, 0.5, 0.0988]], "relaxed_in": "r²SCAN", "starting_structure": "a calculated one from the Alexandria database"}, "ground_state": {"method": "r²SCAN", "program": "dft", "energy_above_hull_meV_per_atom": 100, "magnetic_order": "none"}, "notes_on_the_results": {"notes": ["The plasma frequency is 3.90 eV along b, 3.47 at 3° from [101] and 1.52 at 22° from [10−1], with a root mean square of 3.14. On their own k-mesh, these sums have 0.51 states per eV and atom at the Fermi level.", "The resistivity times λ is 14.3 × 10⁻¹⁶ Ω m² along b, 17.7 at 4° from [101] and 71.4 at 21° from [10−1], with a harmonic mean of 21.3."]}, "run_times": {"this_property": ["r²SCAN single point with band energies (6 atoms, 336 k-points, bands at 168 k-points): 22 s on 4 vCPUs (AMD EPYC).", "r²SCAN single point with band energies, 4 runs (6 atoms, 336 k-points): from 9 s (bands at 434 k-points) to 18 s (bands at 1,143 k-points) on 16 vCPUs (AMD EPYC), summing to 49 s.", "BoltzTraP2, band interpolation and Boltzmann transport, 3 runs (6 atoms): from 3 s (3 bands, 168 irreducible k-points) to 10 s (4 bands, 1,143 irreducible k-points) on 4 vCPUs (AMD EPYC), summing to 17 s.", "Together these used 16 vCPU-minutes."]}}